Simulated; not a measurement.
{"formula": "Tb3CoGaS7", "space_group": "P6_3", "property": "electric field gradients and quadrupole couplings", "method": {"name": "r²SCAN", "program": "our DFT code", "known_error": "In our tests on 74 crystals, none a known magnet or with a U, 83 quadrupole couplings lay typically 10% from the measured ones, but small ones can be far off, and in four salts with nearly degenerate d orbitals Fe's Mössbauer splittings were mostly 1.6 to 3 times too large."}, "notes": ["The gradients are for atoms at rest. Vzz is the tensor's principal value of largest size. A coupling is the size of eQVzz/h, for the isotope's tabulated quadrupole moment Q (Stone, IAEA, INDC(NDS)-0833, 2021). A site's number counts its element's sites in the structure's order.", "Any hyperfine field from the 4f moments of Tb is left out.", "The remaining notes are on the crystal's structure and ground state.", "Tb is calculated as trivalent, with its 4f electrons held in the core, so their moment and levels are left out. Its PAW file is pslibrary's, regenerated with an added f projector that was set by agreement with VASP.", "r²SCAN can choose the wrong magnetic order, or give one to a crystal that really has none."], "caution": "The crystal's structure or ground state is in some doubt; see the notes after the results.", "structure": {"cell": {"a": 9.619, "c": 6.15}, "sites": [["Tb", "6c", 0.1561, 0.3769, 0], ["Co", "2a", 0, 0, 0.1747], ["Ga", "2b", "1/3", "2/3", 0.5739], ["S", "2b", "1/3", "2/3", 0.2093], ["S", "6c", 0.0885, 0.5673, 0.7301], ["S", "6c", 0.1021, 0.2351, 0.4094]], "relaxed_in": "r²SCAN", "starting_structure": "a measured one from the Crystallography Open Database"}, "values": {"sites": {"Tb": {"Vzz_1e21_V_per_m2": null}, "Co": {"Vzz_1e21_V_per_m2": -9.86, "asymmetry": 0.31, "isotope": "59Co", "quadrupole_coupling_size_MHz": 100, "highest_NQR_line_MHz": 21.3}, "Ga": {"Vzz_1e21_V_per_m2": -0.32, "asymmetry": 0.2, "Vzz_axis": "towards a neighbouring S", "isotope": "69Ga", "quadrupole_coupling_size_MHz": 1.31, "highest_NQR_line_MHz": 0.66}, "S1": {"Vzz_1e21_V_per_m2": 8.07, "asymmetry": 0.01, "isotope": "33S", "quadrupole_coupling_size_MHz": 13.5, "highest_NQR_line_MHz": 6.77}, "S2": {"Vzz_1e21_V_per_m2": 6.05, "asymmetry": 0.14, "isotope": "33S", "quadrupole_coupling_size_MHz": 10.2, "highest_NQR_line_MHz": 5.09}, "S3": {"Vzz_1e21_V_per_m2": -3.78, "asymmetry": 0.35, "isotope": "33S", "quadrupole_coupling_size_MHz": 6.34, "highest_NQR_line_MHz": 3.24}}}, "ground_state": {"method": "r²SCAN", "program": "our DFT code", "energy_above_hull_meV_per_atom": 24, "magnetic_order_without_4f_moments": "antiferromagnetic", "kind_of_order_is_decided_in_this_method": false}, "notes_on_the_results": {"notes": ["In 10²¹ V/m², Vzz comes out as −11.6 (asymmetry 0.24) at Tb. That isn't given as a value, since the 4f electrons are frozen as a round shell, which leaves out their own gradient.", "By Löwdin's projections, Ga's p orbital along the axis of Vzz holds 0.60 electrons, and the two across it 0.58 each on average. These counts move charge from anions to cations, so they compare only between sites with like neighbours, and to about 0.03 electron. In our tests an imbalance of under 0.2 electron followed the gradient poorly.", "The gradients are those of the magnetic state, whose order, uneven filling of the orbitals or slight distortion can give a site a gradient or an asymmetry that the structure's symmetry forbids. Where it makes a site's atoms differ, the largest is given. Vzz runs from −3.78 to +2.53 at S3. An NQR line leaves out the hyperfine field of that order, which would split it.", "The remaining notes are on the crystal's structure and ground state.", "In its magnetic order, a distortion shifts atoms by up to 0.02 Å, which is averaged out in the structure that is given.", "Without a U, the gap in r²SCAN of a compound with moments on an open d shell can be several times too narrow."]}, "run_times": {"this_property": ["Our DFT code, r²SCAN single point with electric field gradients (48 atoms, 40 k-points, spin-polarised): 9.2 min on 16 vCPUs (AMD EPYC).", "Our DFT code, r²SCAN single point with electric field gradients (48 atoms, 40 k-points, spin-polarised): 13 min on 32 vCPUs (AMD EPYC).", "Our DFT code, r²SCAN single point with electric field gradients, with its SCF unconverged (48 atoms, 40 k-points, spin-polarised): 19 min on 16 vCPUs (AMD EPYC).", "Our DFT code, r²SCAN single point, with its SCF unconverged (48 atoms, 40 k-points, spin-polarised): 18 min on 16 vCPUs (AMD EPYC).", "Our DFT code, r²SCAN single point (48 atoms, 40 k-points, spin-polarised): 16 min on 32 vCPUs (AMD EPYC).", "Together these used 28 vCPU-hours."]}}